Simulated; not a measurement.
{"material": "amorphous Zn₆₄Al₃₁In₅ oxide", "nominal_atomic_percent": {"Al": 14.22, "In": 2.29, "O": 54.13, "Zn": 29.36}, "how_its_cells_were_made": "The learned potential PET-MAD-S 1.6 cooled 6 melts of about 97 atoms (starting temperature 2900 to 3500 K) at 64 to 77 K/ps, with its pressure corrected to DFT's, to 45% of their starting temperature, and then to 300 K in a few ps. VASP, in r²SCAN+rVV10 without spin, then relaxed each glass's atoms and volume at 0 K. Springs kept the hot anions from pairing. So fast a quench leaves more disorder than a real glass has, and the composition may really crystallise or unmix.", "cell": "Number 1 of 6. One cell's values scatter about the glass's.", "atoms_in_the_cell": {"Al": 14, "In": 2, "O": 53, "Zn": 29}, "structure": {"method": "A learned potential's quench, last relaxed in r²SCAN+rVV10 by our DFT code.", "cubic_cell_side_angstrom": 10.583, "positions_angstrom": {"Al": [[0.17, 7.54, 3.47], [2.36, 3.92, 3.54], [5.42, 2.5, 10.06], [8.67, 9.42, 10.54], [3.86, 4.92, 6.25], [1.14, 3.79, 6.46], [6.76, 0.51, 1.54], [9.89, 1.91, 4.46], [5.1, 7.35, 4.65], [10.52, 2.44, 1.65], [3.83, 7.66, 7.63], [0.32, 0.54, 9.68], [8.84, 4.84, 7.07], [8.29, 7.03, 4.52]], "In": [[5.53, 8.23, 10.1], [7.66, 7.62, 7.67]], "O": [[2.14, 8.22, 7.15], [9.35, 8.47, 4.46], [6.69, 2.19, 8.91], [2.83, 0.31, 1.49], [2.44, 4.23, 5.31], [9.57, 0.82, 8.59], [3.68, 2.72, 3.41], [8.13, 0.42, 0.45], [9.87, 8.24, 7.39], [9.12, 3.14, 0.86], [5.53, 7.01, 8.3], [9.61, 3.57, 8.55], [7.42, 0.04, 3.09], [8.94, 3.13, 3.74], [3.17, 5.18, 2.55], [0.61, 6.83, 1.71], [7.54, 8.63, 9.49], [3.23, 5.95, 7.53], [2.04, 3.23, 7.88], [4.39, 1.0, 6.87], [7.92, 5.57, 8.46], [3.09, 8.33, 0.59], [0.01, 5.14, 6.68], [6.04, 1.84, 5.06], [8.15, 6.27, 6.06], [9.34, 6.22, 3.36], [0.33, 2.44, 5.77], [9.01, 0.72, 5.44], [4.52, 8.25, 6.06], [0.98, 3.62, 2.5], [6.61, 4.39, 2.88], [7.96, 3.4, 6.44], [0.52, 9.16, 2.67], [6.7, 7.55, 3.99], [4.79, 5.65, 4.97], [4.04, 8.01, 3.42], [7.12, 9.47, 6.51], [8.49, 8.55, 1.49], [5.53, 6.92, 1.13], [4.27, 9.19, 8.72], [5.66, 9.7, 1.21], [5.17, 4.29, 10.1], [8.06, 5.57, 0.77], [5.81, 1.95, 1.15], [10.46, 9.47, 10.27], [1.81, 4.82, 10.13], [2.97, 10.47, 4.34], [0.7, 1.84, 0.17], [10.5, 1.17, 2.95], [1.38, 7.29, 4.69], [3.88, 1.71, 9.89], [4.91, 3.94, 7.27], [1.77, 0.12, 8.8]], "Zn": [[9.24, 9.54, 6.14], [9.29, 6.82, 1.38], [0.73, 6.92, 6.48], [1.21, 8.56, 0.91], [9.28, 2.01, 7.1], [0.83, 9.12, 8.15], [8.4, 1.93, 9.79], [9.23, 9.88, 2.92], [6.01, 5.1, 8.41], [2.66, 8.7, 5.11], [0.76, 3.4, 9.43], [7.22, 3.29, 4.55], [3.93, 9.53, 2.27], [3.02, 1.56, 8.07], [6.66, 8.23, 2.21], [4.86, 4.44, 3.41], [8.77, 4.57, 9.95], [7.11, 0.21, 4.98], [3.32, 4.6, 9.02], [6.17, 5.1, 1.03], [1.59, 0.16, 3.05], [3.66, 6.89, 1.83], [8.57, 4.42, 2.4], [6.07, 2.37, 7.03], [4.14, 1.3, 4.91], [1.5, 5.19, 1.32], [5.3, 9.92, 7.11], [3.26, 10.31, 10.12], [3.88, 1.88, 1.62]]}}, "density": {"method": "The volume that VASP's r²SCAN+rVV10 gave after the learned potential's quench.", "known_error": "It was 4% from the measured density (root mean square) in 45 oxide glasses and dense films.", "g_per_cm3": 4.69}, "thermal_conductivity": {"method": "Calculated by the harmonic theory of Allen and Feldman, in r²SCAN+rVV10 without spin, by our plane-wave PAW DFT code. That relaxed the cell's atoms again at its volume, to 0.003 eV/Å, and found its force constants by perturbation theory, at 500 eV and Γ. They were interpolated to 4×4×4 wavevectors, with the long-ranged forces of the Born charges. A mode's diffusivity sums its couplings to the others by the heat flux, and we gave that sum's delta function a Gaussian's standard deviation of 1.1 meV, which is four spacings of the lower half of the modes. The modes have Bose–Einstein statistics, and the structure is frozen at every temperature. Anharmonicity, the long free paths of sound waves, any electrons' heat and a film's interfaces are left out.", "known_error": "It usually reads low, and it failed its check on films. For about 55 bulk oxide glasses at room temperature, it gave a median 0.8 of the measured value, and 0.65 to 1.1 for eight in ten. About a quarter of those were measured as diffusivities, which we multiplied by our own heat capacities. For 19 oxide and nitride films the median was 0.8 too, but that range was 0.5 to 1.6, and it predicted the changes between one laboratory's films no better than assuming none. In–Zn and In–Ga–Zn oxides read 0.45 to 0.75, and no oxide of Hf or Zr could be checked. Other temperatures are nearly unchecked, and the cold values can be much lower still, as Si₃N₄'s was at 100 K.", "at_300_k_w_per_m_k": 0.772, "along_x_y_and_z_at_300_k_w_per_m_k": [0.774, 0.73, 0.812], "by_temperature_w_per_m_k": {"100 K": 0.42, "150 K": 0.561, "200 K": 0.658, "250 K": 0.725, "300 K": 0.772, "400 K": 0.83, "500 K": 0.862, "600 K": 0.881}}, "dielectric_response": {"method": "Perturbation theory in r²SCAN+rVV10 by our DFT code, on a shifted 2×2×2 mesh, with the ions' part from the harmonic modes at Γ. One soft mode can dominate that part in a cell.", "known_error": "These weren't themselves checked against measurements. In 356 oxide cells both constants were a median 2% above those of a method in VASP, whose static constant erred by about 25% against measured oxides. That one was 1.6 to 1.8 times too high for five of nine films with much La or Zr, and only 0.4 to 0.6 of the four highest measured constants, those of Nb₂O₅, SrTa₂O₆, LaLuO₃ and a bismuth borate.", "electronic_dielectric_constant": 3.56, "static_dielectric_constant": 10.8, "mean_born_charges_e": {"Al": 2.7, "In": 3.15, "O": -1.96, "Zn": 2.05}}, "run_times": ["r²SCAN+rVV10 relaxation, perturbation theory with a field and Allen–Feldman sums in our DFT code (98 atoms): 428 s on 16 vCPUs (AMD EPYC)."]}